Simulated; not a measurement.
{"material": "amorphous SiO₂/largely crystalline HfO₂ with an oxide layer of 50% Cs and 50% Tl", "family": "dipole layers between amorphous silica and largely crystalline hafnia", "design": {"dopant": "Tl", "codopant": "Cs", "share": 50}, "added_cations_1e14_per_cm2": {"Cs": 3.63, "Tl": 3.63}, "method": "Learned potentials made this structure. NEP89 quenched the two films, and PET-MAD relaxed them, and then, with every mass set to 25 u, melted the middle of the stack at 5000 K, held it at 3200 K for 4.5 ps, cooled it to 1400 K in 9 ps and then to 100 K, and relaxed it. r²SCAN at 500 eV (PAW, Γ point, dipole correction) then relaxed it for up to 12 steps, towards 0.12 eV/Å. Atoms tagged 0 stayed where the potentials put them, and those tagged 2 moved as one body. The undoped stacks' and crystalline oxides' values were calculated beforehand in the DFT code, with the same PAW files. A threshold shift is the vacuum step of a blank, which is the same stack with a layer of HfO₂, less this stack's.", "check_against_measurements": "This method missed its check: for six elements, differences between mean shifts were 0.32 V off, where 0.25 was allowed and predicting no change gives 0.44. That supports a large change's direction, and not its size. The other quantities are unchecked. No measured shift was compared for Cs. No measured shift was compared for Tl.", "limits": "There is no silicon channel, gate metal or fixed charge, and the layer was put at the interface by hand. The potentials have no explicit long-range electrostatics. PET-MAD's energies favour large dipoles more than r²SCAN's do, so it probably exaggerates differences between layers. The slab's free faces can set its gap. The melt's height is fixed by an assumed volume for each oxide, which the added thickness mostly repeats.", "note": "This is one small glass. Its step scatters from glass to glass by 0.6 to 1.2 V, depending on the layer, so only the mean of many is a prediction. A state's shares are as the DFT code divides it among the atoms, and another division would give other shares.", "zero_of_the_shifts": "The blank only adds HfO₂ to HfO₂, which should shift nothing, yet its vacuum step lies 0.26 ± 0.05 V from that of the stack with no layer, for an unknown cause. So the zero of these shifts is unsure by about that much, and those from the blank were mostly more negative than the measured ones.", "threshold_shift_of_all_cells_V": {"mean": -1.722, "standard_error": 0.103, "cells": 122, "mean_from_the_stack_with_no_layer": -1.457}, "r2SCAN": {"vacuum_step_hafnia_less_silica_eV": 1.473, "slab_gap_eV": 2.07, "highest_filled_state_shares": {"Si": 0.0, "O": 0.68, "Hf": 0.02, "Cs": 0.03, "Tl": 0.28}, "lowest_empty_state_shares": {"Si": 0.34, "O": 0.64, "Hf": 0.0, "Cs": 0.01, "Tl": 0.01}, "threshold_shift_V": -2.891, "largest_force_left_eV_per_angstrom": 0.2, "dopants": {"Cs": {"effective_coordination_number": 3.86, "oxygen_bond_angstrom": 3.105, "share_of_its_oxygens_on_Si": 0.64, "share_of_its_oxygens_on_Hf": 0.36}, "Tl": {"effective_coordination_number": 2.63, "oxygen_bond_angstrom": 2.365, "share_of_its_oxygens_on_Si": 0.12, "share_of_its_oxygens_on_Hf": 0.88}}, "Si_O_Si_bridges": 46, "oxygens_on_one_Si": 3, "O_O_bonds": 0}, "structure_from_the_learned_potentials": {"cell_angstrom": [10.5, 10.5, 30.0], "elements": "Si O O Si Si Si Si O O Si Si O Si O O O O O O Si O O Si O O O O Si O Si O Si O O O O O O Si O O O Si O Si O Si Si O Si O Si Si O O Si O O O O O O O Si O Si O O O O O O O O O Hf Hf Hf O O O Hf O Hf O Hf O Hf Hf Hf O O O Hf O O Hf Hf O O Hf Hf O O O Hf O O Hf O O Hf O O O O O Hf Hf O O Hf O O Hf O O Hf Hf O O O O O O O O O O O Hf O O O Cs O Tl Tl O O Tl O Cs Cs Cs Tl", "tags": "000110000011010101110110011001011111011101001111100011011110010010101010121212222212222122112112112121211122111211212122112212222111211211211122111111111111", "positions_angstrom": [[0.76, 0.581, 6.003], [4.452, 4.374, 8.169], [8.65, 3.185, 6.892], [4.07, 5.081, 11.909], [8.616, 5.398, 9.999], [4.683, 7.5, 6.702], [5.706, 1.906, 6.095], [0.191, 9.733, 6.709], [2.17, 0.05, 5.35], [8.631, 1.666, 6.303], [8.287, 9.061, 12.342], [2.717, 5.939, 12.115], [9.533, 9.768, 7.852], [7.881, 4.469, 11.138], [4.379, 6.017, 6.089], [9.621, 6.371, 10.825], [1.183, 1.844, 6.928], [2.85, 8.627, 12.668], [4.422, 10.495, 11.844], [8.347, 1.276, 12.181], [5.341, 3.475, 5.831], [5.604, 10.202, 9.578], [5.608, 5.468, 13.648], [3.704, 10.429, 7.605], [3.813, 7.754, 8.058], [8.579, 7.635, 13.07], [9.479, 5.19, 13.127], [9.352, 4.511, 7.496], [2.787, 3.875, 6.192], [9.732, 6.649, 12.401], [4.206, 8.718, 5.712], [8.197, 4.24, 12.711], [10.414, 10.062, 9.195], [6.987, 4.583, 13.692], [9.586, 9.154, 11.376], [6.87, 1.162, 11.479], [7.197, 1.58, 5.552], [6.809, 9.096, 11.665], [3.6, 3.404, 9.214], [5.504, 6.416, 14.865], [8.646, 0.603, 7.545], [3.794, 4.125, 10.661], [1.56, 3.396, 7.139], [2.054, 3.38, 8.685], [2.363, 7.466, 8.701], [1.56, 10.435, 11.285], [2.139, 7.422, 11.89], [2.858, 10.257, 12.395], [2.333, 7.734, 10.291], [7.62, 7.162, 7.851], [9.89, 1.242, 5.31], [4.726, 0.668, 8.635], [5.879, 10.36, 11.174], [2.607, 0.678, 13.628], [8.622, 8.436, 7.848], [0.021, 10.348, 10.761], [7.497, 6.453, 9.362], [3.97, 1.835, 9.521], [4.376, 4.313, 13.343], [9.582, 4.357, 9.092], [0.354, 4.46, 6.86], [0.687, 7.284, 12.626], [4.675, 0.869, 5.375], [4.265, 4.461, 6.544], [9.664, 1.188, 11.219], [3.661, 10.243, 5.98], [1.143, 6.96, 7.963], [8.454, 5.859, 7.267], [5.386, 6.039, 12.066], [5.608, 1.663, 7.712], [8.525, 2.666, 12.982], [6.298, 7.531, 6.964], [2.333, 5.074, 20.67], [6.535, 1.536, 24.688], [7.593, 8.538, 20.575], [5.097, 1.535, 23.162], [6.106, 1.555, 19.481], [10.353, 5.031, 23.158], [6.21, 10.284, 22.876], [8.98, 5.03, 24.626], [3.684, 6.791, 22.683], [10.347, 1.535, 23.159], [0.898, 4.984, 17.161], [5.095, 8.537, 23.168], [3.682, 10.288, 22.68], [7.683, 10.284, 24.26], [8.942, 3.275, 22.675], [3.479, 6.817, 20.526], [7.685, 6.783, 24.261], [7.686, 3.28, 24.258], [2.035, 10.153, 18.952], [7.256, 3.285, 18.977], [3.724, 8.54, 24.64], [0.826, 5.056, 19.222], [7.531, 5.0, 20.898], [8.936, 6.785, 22.676], [3.461, 10.246, 20.515], [8.663, 10.304, 20.509], [1.283, 8.536, 24.687], [10.072, 5.038, 20.98], [2.433, 6.785, 24.265], [8.696, 3.293, 20.561], [6.218, 3.284, 22.867], [7.542, 1.572, 20.898], [10.078, 1.53, 20.94], [3.392, 3.273, 20.534], [0.969, 3.283, 22.867], [6.541, 5.031, 24.688], [0.847, 1.441, 19.213], [4.816, 10.374, 19.019], [7.3, 6.597, 18.969], [2.434, 3.283, 24.262], [4.78, 3.282, 19.045], [2.293, 8.524, 20.911], [0.962, 6.785, 22.874], [4.826, 8.529, 20.941], [0.96, 10.286, 22.874], [8.659, 6.764, 20.531], [2.43, 10.286, 24.264], [8.976, 8.535, 24.631], [10.055, 6.862, 19.056], [6.126, 8.592, 19.052], [3.726, 1.536, 24.637], [3.691, 3.282, 22.679], [6.087, 5.016, 19.473], [6.21, 6.786, 22.877], [1.289, 5.032, 24.688], [10.347, 8.536, 23.16], [5.102, 5.032, 23.164], [4.795, 6.683, 19.0], [2.057, 6.922, 18.93], [10.059, 8.53, 21.08], [8.932, 10.286, 22.674], [4.829, 5.038, 21.052], [4.836, 1.54, 21.05], [6.536, 8.534, 24.69], [2.342, 1.484, 20.703], [9.999, 3.337, 19.033], [1.283, 1.538, 24.689], [7.298, 10.473, 18.958], [0.835, 8.537, 19.526], [0.725, 1.661, 17.192], [3.729, 5.034, 24.632], [8.976, 1.53, 24.633], [8.421, 6.793, 16.383], [6.329, 8.541, 17.131], [4.842, 8.638, 15.508], [2.462, 3.149, 16.688], [2.02, 3.256, 19.003], [10.053, 10.165, 19.045], [2.585, 6.496, 16.621], [8.38, 10.47, 13.21], [5.51, 1.79, 15.102], [1.358, 3.118, 12.949], [1.006, 9.897, 15.7], [9.438, 3.123, 16.724]]}, "structure_after_r2SCAN": {"cell_angstrom": [10.5, 10.5, 30.0], "elements": "Si O O Si Si Si Si O O Si Si O Si O O O O O O Si O O Si O O O O Si O Si O Si O O O O O O Si O O O Si O Si O Si Si O Si O Si Si O O Si O O O O O O O Si O Si O O O O O O O O O Hf Hf Hf O O O Hf O Hf O Hf O Hf Hf Hf O O O Hf O O Hf Hf O O Hf Hf O O O Hf O O Hf O O Hf O O O O O Hf Hf O O Hf O O Hf O O Hf Hf O O O O O O O O O O O Hf O O O Cs O Tl Tl O O Tl O Cs Cs Cs Tl", "tags": "000110000011010101110110011001011111011101001111100011011110010010101010121212222212222122112112112121211122111211212122112212222111211211211122111111111111", "positions_angstrom": [[0.76, 0.581, 6.003], [4.452, 4.374, 8.169], [8.65, 3.185, 6.892], [3.978, 4.992, 11.977], [8.592, 5.378, 10.007], [4.683, 7.5, 6.702], [5.706, 1.906, 6.095], [0.191, 9.733, 6.709], [2.17, 0.05, 5.35], [8.631, 1.666, 6.303], [8.228, 9.019, 12.333], [2.611, 5.826, 12.176], [9.533, 9.768, 7.852], [7.846, 4.437, 11.117], [4.379, 6.017, 6.089], [9.587, 6.351, 10.828], [1.183, 1.844, 6.928], [2.856, 8.534, 12.617], [4.348, 10.476, 11.848], [8.314, 1.231, 12.177], [5.341, 3.475, 5.831], [5.57, 10.196, 9.59], [5.523, 5.308, 13.713], [3.704, 10.429, 7.605], [3.813, 7.754, 8.058], [8.518, 7.595, 13.055], [9.419, 5.149, 13.114], [9.352, 4.511, 7.496], [2.787, 3.875, 6.192], [9.68, 6.614, 12.414], [4.206, 8.718, 5.712], [8.152, 4.183, 12.696], [10.404, 10.048, 9.187], [6.914, 4.458, 13.654], [9.494, 9.099, 11.32], [6.822, 1.131, 11.488], [7.197, 1.58, 5.552], [6.736, 9.06, 11.675], [3.593, 3.407, 9.227], [5.408, 6.143, 15.007], [8.646, 0.603, 7.545], [3.78, 4.12, 10.656], [1.56, 3.396, 7.139], [2.054, 3.38, 8.685], [2.349, 7.454, 8.691], [1.508, 10.311, 11.289], [2.093, 7.326, 11.91], [2.79, 10.173, 12.423], [2.297, 7.556, 10.286], [7.62, 7.162, 7.851], [9.89, 1.242, 5.31], [4.726, 0.668, 8.635], [5.816, 10.337, 11.204], [2.504, 0.553, 13.675], [8.622, 8.436, 7.848], [-0.029, 10.292, 10.77], [7.481, 6.44, 9.347], [3.967, 1.838, 9.498], [4.286, 4.159, 13.366], [9.582, 4.357, 9.092], [0.354, 4.46, 6.86], [0.631, 7.262, 12.628], [4.675, 0.869, 5.375], [4.265, 4.461, 6.544], [9.614, 1.13, 11.195], [3.661, 10.243, 5.98], [1.135, 7.112, 7.852], [8.454, 5.859, 7.267], [5.271, 5.967, 12.174], [5.608, 1.663, 7.712], [8.525, 2.624, 12.952], [6.298, 7.531, 6.964], [1.69, 4.589, 21.032], [5.896, 1.039, 25.044], [6.971, 8.063, 20.967], [4.458, 1.038, 23.519], [5.478, 1.069, 19.843], [9.714, 4.533, 23.514], [5.57, 9.787, 23.232], [8.341, 4.532, 24.983], [3.044, 6.293, 23.039], [9.708, 1.037, 23.516], [0.502, 4.482, 17.527], [4.456, 8.039, 23.524], [3.042, 9.791, 23.036], [7.043, 9.786, 24.616], [8.302, 2.778, 23.031], [2.837, 6.308, 20.891], [7.046, 6.285, 24.617], [7.047, 2.782, 24.614], [1.421, 9.652, 19.284], [6.62, 2.791, 19.317], [3.085, 8.043, 24.996], [0.218, 4.577, 19.571], [6.902, 4.497, 21.245], [8.296, 6.288, 23.032], [2.825, 9.752, 20.872], [8.049, 9.824, 20.883], [0.644, 8.038, 25.044], [9.437, 4.536, 21.318], [1.793, 6.288, 24.621], [8.081, 2.808, 20.899], [5.579, 2.786, 23.223], [6.912, 1.084, 21.241], [9.448, 1.061, 21.271], [2.766, 2.772, 20.929], [0.33, 2.785, 23.224], [5.902, 4.534, 25.044], [0.233, 0.94, 19.572], [4.184, 9.898, 19.372], [6.606, 6.15, 19.373], [1.795, 2.785, 24.618], [4.126, 2.771, 19.405], [1.66, 8.041, 21.276], [0.322, 6.287, 23.23], [4.206, 7.986, 21.218], [0.32, 9.788, 23.23], [8.02, 6.266, 20.901], [1.791, 9.789, 24.62], [8.337, 8.037, 24.987], [9.41, 6.363, 19.405], [5.53, 8.157, 19.464], [3.086, 1.038, 24.993], [3.052, 2.784, 23.035], [5.457, 4.502, 19.829], [5.571, 6.288, 23.233], [0.65, 4.535, 25.044], [9.707, 8.038, 23.516], [4.462, 4.535, 23.52], [4.047, 6.019, 19.255], [1.417, 6.462, 19.302], [9.423, 8.041, 21.429], [8.293, 9.788, 23.03], [4.194, 4.54, 21.405], [4.194, 1.046, 21.401], [5.897, 8.037, 25.047], [1.699, 0.966, 21.061], [9.364, 2.872, 19.325], [0.644, 1.041, 25.045], [6.669, 9.956, 19.33], [0.2, 8.054, 19.894], [0.259, 1.202, 17.531], [3.09, 4.536, 24.989], [8.336, 1.032, 24.989], [7.976, 6.444, 16.821], [5.664, 7.989, 17.524], [4.629, 8.325, 15.671], [2.127, 2.698, 17.247], [1.389, 2.756, 19.419], [9.427, 9.69, 19.397], [2.536, 6.082, 17.273], [8.349, 10.423, 13.191], [5.148, 1.662, 15.133], [1.244, 3.142, 13.81], [1.066, 9.574, 16.126], [9.132, 2.774, 16.977]]}, "run_times": ["melt and quench of 2 cells with the learned potential PET-MAD, 64 runs (156 atoms): 1,880 to 4,487 s each on 4 vCPUs (AMD EPYC, Intel Xeon).", "r²SCAN relaxation, 124 runs (156 atoms): 123 to 1,184 s each on 16 vCPUs (AMD EPYC, Intel Xeon).", "HSE06 single point, 4 runs (156 atoms): 455 to 1,571 s each on 16 vCPUs (AMD EPYC, Intel Xeon)."]}